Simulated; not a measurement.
{"formula": "AlAsSe3", "space_group": "C2/m", "property": "electric field gradients and quadrupole couplings", "method": {"name": "r²SCAN+rVV10", "program": "dft", "known_error": "In our tests on 74 crystals, 83 quadrupole couplings of various elements lay typically 10% from the measured ones, and within 25% four times in five, though small ones can be far off."}, "notes": ["The gradients are for atoms at rest. Vzz is the tensor's principal value of largest size. A coupling is the size of eQVzz/h, for the isotope's tabulated quadrupole moment Q (Stone, IAEA, INDC(NDS)-0833, 2021). A site's number counts its element's sites in the structure's order."], "caution": "The crystal's structure or ground state is in some doubt; see the notes after the results.", "structure": {"cell": {"a": 17.169, "b": 3.52, "c": 10.096, "beta": 119.74}, "sites": [["Al", "4i", 0.1634, 0, 0.4056], ["As", "4i", 0.4473, 0, 0.2508], ["Se", "4i", 0.1409, 0, 0.9237], ["Se", "4i", 0.3017, 0, 0.3954], ["Se", "4i", 0.4249, 0, 0.7931]], "relaxed_in": "r²SCAN+rVV10", "starting_structure": "a calculated one from the Alexandria database"}, "values": {"sites": {"Al": {"Vzz_1e21_V_per_m2": 1.33, "asymmetry": 0.12, "isotope": "27Al", "quadrupole_coupling_size_MHz": 4.73, "highest_NQR_line_MHz": 1.42}, "As": {"Vzz_1e21_V_per_m2": -14.7, "asymmetry": 0.11, "Vzz_axis": "at 58° to its shortest bond (to Se)", "isotope": "75As", "quadrupole_coupling_size_MHz": 111, "highest_NQR_line_MHz": 55.4}, "Se1": {"Vzz_1e21_V_per_m2": -52.5, "asymmetry": 0.23}, "Se2": {"Vzz_1e21_V_per_m2": -6.93, "asymmetry": 0.78}, "Se3": {"Vzz_1e21_V_per_m2": 27.9, "asymmetry": 0.49}}}, "ground_state": {"method": "r²SCAN+rVV10", "program": "dft", "energy_above_hull_meV_per_atom": 82, "magnetic_order": "none"}, "notes_on_the_results": {"notes": ["By Löwdin's projections, As's p orbital along the axis of Vzz holds 1.13 electrons, and the two across it 0.87 each on average. These counts move charge from anions to cations, so they compare only between sites with like neighbours, and to about 0.03 electron. In our tests such counts followed large changes of a gradient, but not always those of about 10%.", "The remaining notes are on the crystal's structure and ground state.", "At its size, the gap in r²SCAN+rVV10 is typically 20 to 40% too narrow, by our tests, and can be under half the real one."]}, "run_times": {"this_property": ["r²SCAN+rVV10 single point with electric field gradients (10 atoms, 144 k-points): 22 s on 4 vCPUs (AMD EPYC).", "r²SCAN+rVV10 single point (10 atoms, 144 k-points): 29 s on 4 vCPUs (AMD EPYC).", "Together these used 3.4 vCPU-minutes."]}}